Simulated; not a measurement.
{"formula": "SrCu4TiO(PO4)4", "space_group": "P42_12", "property": "refractive index and optical absorption", "method": {"name": "r²SCAN by independent particles, moved to HSE06's gap, without excitons, local fields, phonons or spin–orbit coupling", "program": "dft", "known_error": "We have no test on magnets, and in our tests on 54 other crystals with direct gaps over 1.2 eV, it missed the refractive index measured below the gap by 3% on average."}, "notes": ["The onsets share the error of HSE06's gap. In our tests on nine magnetic oxides of copper, HSE06's gap was always wider than the measured one, by 1.4 eV on average.", "The remaining notes are on the crystal's structure and ground state.", "r²SCAN can choose the wrong magnetic order, or give one to a crystal that really has none."], "caution": "Some of these results are doubtful; see the notes after them.", "values": {"refractive_index_at_long_wavelengths": 1.77, "electronic_permittivity": 3.14, "refractive_index_at_589_nm": 1.8, "refractive_index_at_589_nm_by_polarisation": {"across c": 1.8, "along c": 1.81}, "birefringence_at_long_wavelengths": 0.01, "birefringence_at_589_nm": 0.005, "abbe_number": 35, "onset_of_direct_absorption_at_1_per_μm_eV": 4.28, "onset_above_band_gap_eV": 0.04, "onset_of_direct_absorption_at_10_per_μm_eV": 4.39, "direct_absorption_at_589_nm_per_μm": 0, "efficiency_of_an_ideal_solar_cell_0.5_μm_thick_by_direct_absorption_percent": 0.0}, "structure": {"cell": {"a": 9.519, "c": 7.025}, "sites": [["Sr", "2a", 0, 0, 0], ["Cu", "8g", 0.0196, 0.2675, 0.3993], ["Ti", "2c", 0, 0.5, 0.9863], ["P", "8g", 0.1837, 0.7266, 0.744], ["O", "2c", 0, 0.5, 0.2285], ["O", "8g", 0.0956, 0.673, 0.9109], ["O", "8g", 0.1146, 0.8455, 0.2644], ["O", "8g", 0.1312, 0.6573, 0.5543], ["O", "8g", 0.1612, 0.1865, 0.2339]], "relaxed_in": "r²SCAN", "starting_structure": "a measured one from the Crystallography Open Database"}, "ground_state": {"method": "r²SCAN", "program": "dft", "energy_above_hull_meV_per_atom": 0, "magnetic_order": "antiferromagnetic"}, "notes_on_the_results": {"notes": ["Every transition is moved up by 2.39 eV, which makes the least direct gap 4.27 eV, as in HSE06. The band gap in HSE06 is 4.24 eV, and without phonons nothing is absorbed between the two.", "The transition across r²SCAN's least direct gap, at R, is forbidden or nearly so: its Kane energy 2|p|²/m is under 0.01 eV. No transition at that point up to 3.0 eV higher has a mean Kane energy of 1 eV.", "The polarisations' onsets lie close together: their spread, from where one reaches 1 per μm to where all do, is 0.07 eV.", "Up to 11 eV, the mean ε₂, smoothed, has 6 peaks, of which the lowest in energy and the most prominent are 1.3 at 4.5 eV, 2.0 at 5.7 eV, 1.6 at 7.1 eV and 1.6 at 7.6 eV.", "The shift exceeds the gap that it corrects, so the strength of the absorption near the edge is uncertain. Where that absorption is strong, the index is uncertain too, even at long wavelengths. In a magnet one shift for all transitions is crude, and those within an ion's own shell, which colour many such crystals, are missing.", "The remaining notes are on the crystal's structure and ground state.", "Without a U, the gap in r²SCAN of a compound with moments on an open d shell can be several times too narrow."]}, "run_times": {"this_property": ["HSE06 single point with band energies (54 atoms, 8 k-points, bands at 4 k-points, spin-polarised): 1.8 min on 32 vCPUs (AMD EPYC).", "r²SCAN single point with independent-particle optics, 2 runs (54 atoms, 72 k-points, spin-polarised): 3.6 min (1 k-point for the optics, 93 empty bands) and 61 min (164 empty bands) on 16 vCPUs (AMD EPYC).", "Together these used 18 vCPU-hours."]}}